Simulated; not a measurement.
{"formula": "Nb14RhPd", "space_group": "Cmmm", "property": "optical response and colour of a metal", "method": {"name": "r²SCAN", "program": "dft", "known_error": "In our tests on 21 metals, its reflectance near 633 nm missed the measured one by 4 percentage points in the median, but by 19 to 28 in copper, TiN and AuAl₂, and in an earlier test by 38 in VN."}, "notes": ["The spectrum is that of independent particles, without local fields or spin–orbit coupling. The free electrons' damping isn't calculated, but taken as 0.1 eV. The transitions between bands are smeared by 0.1 eV, and their lifetimes, which would smooth peaks and dips, are left out.", "A reflectance is a flat surface's at normal incidence, and the colour is that of its mirror reflection in daylight. They and ε are means over polarisations. The film is free-standing and has that mean ε, and the sunlight is AM1.5G. The sphere is far smaller than the wavelength, and a value for a range is a mean over photon energy.", "The lowest plasmon is taken as the first energy at which ε₁ rises through zero with an ε₂ under 2, or under 5 if that zero is sharp. The strongest peak of energy loss can lie far higher. Over 8 eV ε₁ often grazes zero, so the plasmon can be many eV wide, and another zero could have counted. Its energy hasn't been tested against measurement."], "structure": {"cell": {"a": 6.6, "b": 9.347, "c": 9.075}, "sites": [["Nb", "2a", 0, 0, 0], ["Nb", "2b", 0.5, 0, 0], ["Nb", "4e", 0.25, 0.25, 0], ["Nb", "4f", 0.25, 0.25, 0.5], ["Nb", "8n", 0, 0.249, 0.2553], ["Nb", "8o", 0.2542, 0, 0.2547], ["Rh", "2c", 0.5, 0, 0.5], ["Pd", "2d", 0, 0, 0.5]], "relaxed_in": "r²SCAN", "starting_structure": "a calculated one from the Alexandria database"}, "values": {"unscreened_plasma_energy_of_free_electrons_eV": 5.12, "least_unscreened_plasma_energy_over_polarisations_eV": 4.49, "polarisation_of_plasmon_and_onset": "along a", "lowest_plasmon_eV": 11.34, "interband_onset_eV": null, "reflectance_percent": {"450 nm": 56, "550 nm": 65, "633 nm": 67, "650 nm": 67}, "permittivity_at_633_nm": {"ε1": -12, "ε2": 27}, "interband_ε2": {"0.5 eV": 151, "0.75 eV": 92, "1 eV": 60, "1.25 eV": 45, "1.5 eV": 34, "2 eV": 26, "3 eV": 18, "5 eV": 16}, "plasmonic_quality_−ε1/ε2_at_633_nm": 0.43, "colour_CIELAB": {"L*": 84, "a*": 0, "b*": 7, "C*": 7}, "sunlight_absorbed_by_an_opaque_piece_percent": 30, "daylight_through_a_10_nm_film_percent": 18, "width_of_hyperbolic_range_eV": 0.0, "absorption_of_a_small_sphere_in_water_um2_per_um3": {"400 to 700 nm": 13, "700 to 1350 nm": 3.0}, "mean_interband_ε2_from_800_to_2500_nm": 69}, "ground_state": {"method": "r²SCAN", "program": "dft", "energy_above_hull_meV_per_atom": 28, "magnetic_order": "none"}, "notes_on_the_results": {"notes": ["The free electrons' plasma energy is 5.12 eV (5.7 along a, 5.1 along b and 4.5 along c). The plasmon is given for light polarised along a, where the crystal conducts best. With the transitions between bands, the lowest plasmon lies at 11.34 eV, where that polarisation's ε₁ rises through zero and ε₂, with the free electrons' part, is 1.6.", "Up to 8 eV, the mean ε₂ of the transitions between bands has a local peak of 19 at 4.6 eV. For light polarised along a, the ε₂ of the transitions between bands is already over 1 at 0.3 eV, the lowest energy that is looked at, so no onset is given. A clear window, in which it stays under 1 just above the plasmon, is looked for only where the plasmon lies under 5 eV.", "At 633 nm, depending on the polarisation, it reflects 70% along a, 63% along b and 68% along c, a contrast of 7 points.", "The absorption of a small sphere of it in water has no strong, clear peak between 0.5 and 5 eV, but rises to 30 μm² per μm³ by 5 eV. The sphere's plasmon needs ε₁ near −3.5 and a small ε₂.", "From 3.93 eV to 4.27 eV, ε₁ is negative for one polarisation and positive for another, and that is the widest of several such stretches. But to count as hyperbolic it has to be larger in size than ε₂ in both, and no such range is 0.05 eV wide. Within that stretch it comes nearest at 4.16 eV, where ε is −0.15 + 15i along a, 0.54 + 17i along b and −0.67 + 16i along c."]}, "run_times": {"this_property": ["r²SCAN single point with independent-particle optics (16 atoms, 240 k-points, 120-point k-mesh for the optics, 274 bands, k·p interpolation between the k-points): 79 s on 16 vCPUs (AMD EPYC)."]}}